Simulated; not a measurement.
{"formula": "MgPt5P", "space_group": "P4/mmm", "property": "Raman spectrum", "method": {"name": "harmonic modes at Γ, from force constants by perturbation theory in r²SCAN", "program": "The DFT code, with our own scripts for the modes and their symmetries", "known_error": "In our tests on 8 metals, half of 23 measured Raman lines were met within 2.1%, but three were 13 to 15% off."}, "notes": ["The lines' areas aren't calculated.", "The k-points can move a metal's low modes far: in our tests a denser mesh raised one by half in one metal, and made a large imaginary one real in another.", "The values leave out spin–orbit coupling."], "caution": "Some of these results are doubtful; see the notes after them.", "structure": {"cell": {"a": 3.909, "c": 6.96}, "sites": [["Mg", "1a", 0, 0, 0], ["Pt", "1c", 0.5, 0.5, 0], ["Pt", "4i", 0, 0.5, 0.2921], ["P", "1d", 0.5, 0.5, 0.5]], "relaxed_in": "r²SCAN", "starting_structure": "a calculated one from the Materials Project"}, "values": {"lines_allowed_by_symmetry": 4, "strongest_line_cm-1": null, "strongest_line_percent_of_area": null, "strongest_line_efficiency_1e-9_per_cm_per_sr": null, "total_efficiency_1e-9_per_cm_per_sr": null, "lines": [{"frequency_cm-1": 69, "symmetry": "Eg", "kinetic_energy_and_motion": "Pt 100%"}, {"frequency_cm-1": 130, "symmetry": "B1g", "kinetic_energy_and_motion": "Pt 100%"}, {"frequency_cm-1": 138, "symmetry": "A1g", "kinetic_energy_and_motion": "Pt 100%"}, {"frequency_cm-1": 175, "symmetry": "Eg", "kinetic_energy_and_motion": "Pt 100%"}], "optical_modes_by_where_symmetry_allows_them": {"Raman": "A1g + B1g + 2Eg", "infrared": "3A2u + 4Eu", "neither Raman nor infrared": "B2u"}}, "ground_state": {"method": "r²SCAN", "program": "dft", "energy_above_hull_meV_per_atom": 0, "magnetic_order": "none"}, "notes_on_the_results": {"notes": ["In r²SCAN the crystal has no gap, so any laser would be in resonance.", "A separate calculation of its harmonic spectrum, by frozen waves, found no imaginary mode at its own wavevectors."]}, "run_times": {"this_property": ["r²SCAN DFPT Γ-point phonons with their ground state (7 atoms, 810 k-points): 6.6 min on 16 vCPUs (Intel Xeon)."]}}